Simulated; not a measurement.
{"material": "amorphous Si₉₄B₆ oxide", "nominal_atomic_percent": {"B": 2.02, "O": 66.33, "Si": 31.65}, "how_its_cells_were_made": "The learned potential PET-MAD-S 1.6 cooled 6 melts of about 101 atoms (starting temperature 4500 K) at 120 K/ps, with its pressure corrected to DFT's, to 45% of their starting temperature, and then to 300 K in a few ps. VASP, in r²SCAN+rVV10 without spin, then relaxed each glass's atoms and volume at 0 K. Springs kept the hot anions from pairing. So fast a quench leaves more disorder than a real glass has, and the composition may really crystallise or unmix.", "cell": "Number 5 of 6. One cell's values scatter about the glass's.", "atoms_in_the_cell": {"B": 2, "O": 67, "Si": 32}, "structure": {"method": "A learned potential's quench, last relaxed in r²SCAN+rVV10 by our DFT code.", "cubic_cell_side_angstrom": 11.607, "positions_angstrom": {"B": [[8.73, 3.73, 4.06], [10.8, 10.25, 4.24]], "O": [[9.14, 2.74, 1.01], [4.68, 7.25, 6.09], [0.28, 10.01, 0.66], [2.74, 0.57, 11.47], [7.57, 7.3, 10.61], [2.31, 8.65, 6.03], [7.2, 9.04, 4.22], [1.77, 2.05, 6.45], [3.54, 9.88, 0.71], [5.57, 5.73, 11.32], [3.06, 6.29, 10.72], [10.51, 9.64, 10.17], [1.7, 6.35, 8.52], [11.25, 2.8, 11.13], [8.91, 4.22, 5.31], [11.38, 8.36, 7.07], [10.55, 4.93, 0.92], [2.2, 4.47, 3.59], [3.68, 11.17, 9.15], [1.13, 3.8, 8.22], [6.78, 2.94, 8.12], [8.27, 2.47, 3.88], [5.82, 9.16, 2.07], [2.69, 11.19, 6.53], [5.85, 6.94, 3.75], [7.95, 5.29, 0.81], [4.26, 1.22, 7.11], [5.8, 1.91, 3.33], [8.67, 1.5, 6.95], [9.6, 10.0, 4.83], [4.21, 7.48, 1.11], [9.05, 4.51, 3.0], [2.22, 5.14, 6.19], [9.39, 11.57, 8.85], [0.1, 7.41, 4.93], [5.06, 10.15, 7.16], [5.67, 9.04, 11.06], [3.66, 5.01, 1.39], [0.97, 7.98, 10.56], [0.36, 10.08, 4.95], [6.84, 5.7, 5.92], [8.09, 10.03, 10.8], [11.36, 5.63, 6.95], [9.15, 2.69, 9.19], [11.32, 1.05, 1.44], [6.65, 0.28, 8.14], [9.67, 0.48, 11.27], [7.5, 4.64, 10.03], [11.18, 1.65, 7.82], [4.29, 0.26, 2.13], [10.85, 10.67, 2.96], [1.31, 10.56, 9.93], [7.65, 10.21, 6.45], [4.5, 4.93, 4.88], [9.24, 6.8, 6.07], [6.45, 1.72, 5.77], [2.89, 6.89, 4.27], [3.44, 2.63, 2.25], [3.47, 1.31, 4.5], [1.8, 11.33, 2.21], [1.35, 3.85, 1.18], [4.42, 9.09, 4.29], [1.84, 1.43, 9.11], [0.64, 5.32, 10.66], [6.91, 9.16, 8.73], [7.56, 11.6, 4.14], [8.57, 4.9, 7.76]], "Si": [[5.81, 8.57, 3.57], [0.24, 11.17, 1.8], [8.0, 3.79, 8.78], [3.56, 8.05, 5.2], [1.58, 6.53, 10.13], [4.83, 8.92, 0.82], [7.05, 1.59, 7.25], [4.12, 6.1, 0.31], [8.39, 5.42, 6.25], [2.91, 5.34, 4.74], [2.38, 0.15, 9.94], [2.64, 4.01, 2.1], [10.31, 1.78, 0.39], [0.18, 4.23, 0.14], [8.01, 10.24, 4.89], [3.08, 11.34, 1.22], [3.01, 1.12, 6.02], [7.04, 1.52, 4.29], [1.23, 5.22, 7.47], [4.26, 1.55, 3.1], [3.97, 11.26, 7.57], [9.65, 1.45, 8.24], [7.09, 8.84, 10.32], [0.4, 9.49, 10.73], [6.61, 10.32, 7.65], [5.52, 6.17, 5.17], [9.41, 10.83, 10.29], [9.13, 4.34, 1.4], [7.16, 5.79, 11.09], [10.83, 7.0, 6.27], [1.08, 2.22, 7.92], [0.72, 8.73, 5.75]]}}, "density": {"method": "The volume that VASP's r²SCAN+rVV10 gave after the learned potential's quench.", "known_error": "It was 4% from the measured density (root mean square) in 45 oxide glasses and dense films.", "g_per_cm3": 2.12}, "thermal_conductivity": {"method": "Calculated by the harmonic theory of Allen and Feldman, in r²SCAN+rVV10 without spin, by our plane-wave PAW DFT code. That relaxed the cell's atoms again at its volume, to 0.003 eV/Å, and found its force constants by perturbation theory, at 500 eV and Γ. They were interpolated to 4×4×4 wavevectors, with the long-ranged forces of the Born charges. A mode's diffusivity sums its couplings to the others by the heat flux, and we gave that sum's delta function a Gaussian's standard deviation of 1.5 meV, which is four spacings of the lower half of the modes. The modes have Bose–Einstein statistics, and the structure is frozen at every temperature. Anharmonicity, the long free paths of sound waves, any electrons' heat and a film's interfaces are left out.", "known_error": "It usually reads low, and it failed its check on films. For about 55 bulk oxide glasses at room temperature, it gave a median 0.8 of the measured value, and 0.65 to 1.1 for eight in ten. About a quarter of those were measured as diffusivities, which we multiplied by our own heat capacities. For 19 oxide and nitride films the median was 0.8 too, but that range was 0.5 to 1.6, and it predicted the changes between one laboratory's films no better than assuming none. In–Zn and In–Ga–Zn oxides read 0.45 to 0.75, and no oxide of Hf or Zr could be checked. Other temperatures are nearly unchecked, and the cold values can be much lower still, as Si₃N₄'s was at 100 K.", "at_300_k_w_per_m_k": 0.913, "along_x_y_and_z_at_300_k_w_per_m_k": [0.988, 0.953, 0.797], "by_temperature_w_per_m_k": {"100 K": 0.469, "150 K": 0.641, "200 K": 0.76, "250 K": 0.847, "300 K": 0.913, "400 K": 1.0, "500 K": 1.06, "600 K": 1.1}}, "dielectric_response": {"method": "Perturbation theory in r²SCAN+rVV10 by our DFT code, on a shifted 2×2×2 mesh, with the ions' part from the harmonic modes at Γ. One soft mode can dominate that part in a cell.", "known_error": "These weren't themselves checked against measurements. In 356 oxide cells both constants were a median 2% above those of a method in VASP, whose static constant erred by about 25% against measured oxides. That one was 1.6 to 1.8 times too high for five of nine films with much La or Zr, and only 0.4 to 0.6 of the four highest measured constants, those of Nb₂O₅, SrTa₂O₆, LaLuO₃ and a bismuth borate.", "electronic_dielectric_constant": 2.09, "static_dielectric_constant": 3.58, "mean_born_charges_e": {"B": 2.3, "O": -1.59, "Si": 3.18}}, "run_times": ["r²SCAN+rVV10 relaxation, perturbation theory with a field and Allen–Feldman sums in our DFT code (101 atoms): 462 s on 16 vCPUs (AMD EPYC)."]}